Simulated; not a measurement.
{"formula": "ZnGa2Se4", "space_group": "P-42m", "property": "point defect", "of": {"defect": "N on Se's site"}, "method": {"name": "HSE06 supercell at one k-point, with the atoms held where r²SCAN left them after a search in PBEsol, and corrected for its size", "program": "VASP 6.6.1, with our DFT code for the band gap and the permittivities, and pydefect 0.10.1 for the correction", "known_error": "Only two deep acceptors' levels were checked, which were 0.06 and 0.13 eV deeper than measured; it binds localised holes less deeply than our study in r²SCAN, by up to 2 eV in the widest gaps."}, "notes": ["Charges from +1 to −1 were calculated, in a supercell of 56 atoms whose images lie 11.3 Å apart. There, at one mean-value k-point, away from Γ, VASP relaxed ten defect structures with PBEsol, and then, with r²SCAN, the best at each charge that the defect held. A relaxation stops, often at its first step in the second functional, once it is predicted to gain under 4 meV more in the first or 8 meV in the second, and that gain is counted. One that runs out of steps may have up to 50 meV left. The size correction (after Kumagai and Oba) uses a static permittivity of 9.9 to 10.2 by axis.", "Only the nearest neighbours are listed, so longer bonds may be left out.", "The remaining notes are on the crystal's structure and ground state.", "The gap in r²SCAN is typically 20 to 30% too narrow, by our tests."], "caution": "The crystal's structure or ground state is in some doubt; see the notes after the results.", "structure": {"cell": {"a": 5.463, "c": 5.635}, "sites": [["Zn", "1a", 0, 0, 0], ["Ga", "2f", 0.5, 0, 0.5], ["Se", "4n", 0.2659, 0.2659, 0.2394]], "relaxed_in": "r²SCAN", "starting_structure": "a calculated one from the Alexandria database"}, "values": {"host_band_gap_eV": 2.17, "stable_charges": [0, -1], "further_charges_may_be_stable": true, "transition_levels": [{"charges": "0/-1", "above_valence_band_eV": 0.79, "below_conduction_band_eV": 1.39}]}, "ground_state": {"method": "r²SCAN", "program": "our DFT code", "energy_above_hull_meV_per_atom": 9, "magnetic_order": "none"}, "notes_on_the_results": {"notes": ["VASP then ran HSE06 on three of the defect's structures and on the perfect cell, with the atoms held. Those are the states that were stable in r²SCAN or might become so, and the hybrid hasn't tested any other charge. The valence-band top is the perfect cell's highest level, moved by r²SCAN's step from its k-point to the true top, and the gap of 2.2 eV is HSE06's by our DFT code.", "As the Fermi level rises through the gap, the defect's charge goes from 0 to −1. (0/−1) lies 0.79 eV above the valence-band top and 1.39 eV below the conduction-band bottom. No positive state was found to be stable in the gap (but no starting structure put a second hole into the first one's distortion).", "Counting from the valence-band top, the study from r²SCAN's energies, in the same gap, has (0/−1) at 0.86 eV. That study's energy at a charge of 0 isn't plain r²SCAN's, whose self-interaction tends to spread a carrier. The trapped hole's energy is taken from its orbital, as calculated in the same structure without that carrier.", "At a charge of −1, it has 2 Ga at 1.89 Å and 1 Zn at 1.94 Å, where Se had 2 Ga at 2.43 Å and 1 Zn at 2.46 Å, and lies 0.4 Å off the site. At a charge of 0, with one unpaired electron and 79% of the atoms' spin on one N, it has 2 Ga at 1.96 Å and 1 Zn at 2.00 Å, where Se had 2 Ga at 2.43 Å and 1 Zn at 2.46 Å, and lies 0.6 Å off the site.", "With self-interaction taken out, the study in r²SCAN traps a hole 0.86 eV from the valence-band top, at a charge of 0. Methods can differ by half an eV or more on such a carrier, even on one structure.", "The remaining notes are on the crystal's structure and ground state.", "The crystal lies 9 meV per atom above another structure of this formula, one from the Materials Project in space group I-4."]}, "run_times": {"this_property": ["Our DFT code, r²SCAN single point (7 atoms, 54 k-points): 7 s on 4 vCPUs (Intel Xeon).", "Our DFT code, HSE06 single point with band energies, 2 runs (7 atoms, 54 k-points, bands at 1 k-point): 20 to 42 s each on 16 vCPUs.", "Our DFT code, r²SCAN single point with band energies (7 atoms, 108 k-points, bands at 4 k-points): 8 s on 4 vCPUs (Intel Xeon).", "Our DFT code, r²SCAN DFPT Γ-point phonons, permittivity and Born charges with their ground state (7 atoms, 5×5×5 k-mesh, further k-points of its own for the field's response): 29 s on 16 vCPUs (AMD EPYC).", "pydefect, finite-size charge corrections, 17 runs: 1 to 3 s each on 4 vCPUs, summing to 37 s.", "Its runs, timed or not, include those on the perfect crystal, and the semilocal search for the defect's structures."]}}